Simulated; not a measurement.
{"material": "monolayer HfSe₂ on Td-MoTe₂", "family": "contacts to monolayer semiconductors", "design": {"channel": "HfSe2", "contact": "Td-MoTe2", "face": null}, "system": "monolayer HfSe₂ on Td-MoTe₂", "channel": "HfSe₂", "contact": "Td-MoTe₂", "contact_structure": "Td, of 1T′ sheets", "contact_face": "(001)", "method": "One unstrained sheet on a slab of the contact, relaxed in r²SCAN+rVV10 by our DFT code, with 0.1 eV of Gaussian smearing, from a structure that the learned potential PET-MAD had chosen and relaxed. The free sheet's HSE06 band edges, with spin–orbit shifts from r²SCAN in VASP, are placed by the electrostatic potential at the sheet's innermost atoms. The values are the cells' weighted mean.", "check_against_measurements": {"summary": "Against published spectra of 18 monolayers on clean conductors (such as those of Bruix et al.), hole barriers were 0.20 eV off (root mean square, and 0.64 at worst), and the change from one channel to another 0.13 eV off, while three monolayer transistors' electron barriers (Xing et al. and Liu et al.) were 0.16 to 0.63 eV under the calculated ones. The change from one contact to another is much less sure: in those spectra it was 0.23 eV off, no better than predicting no change (0.20), and in devices, mostly of thicker flakes that were calculated as one sheet, it was 0.34 eV off against 0.42, a gain that rests on one laboratory's series, with only 5 of 14 large calculated changes measured at half their size or more. One more measured contact gave no result, as its relaxation didn't settle. A later comparison, with one spectrum each of MoSSe, WSSe, PtTe₂, phosphorene, arsenene and PbI₂ (such as that of Sakano et al.), was worse: their hole barriers were 0.38 eV off (0.73 for phosphorene), and a change of channel 0.41 eV, against 0.73 for predicting none. Beyond those, only the dichalcogenides of Mo and W, PtSe₂, InSe and GaSe were compared. The other properties, the metallic compounds and most of the other contacts weren't.", "properties": {"electron barrier": {"bar": "missed, with an error of 0.23 eV in a change of contact in spectra, against 0.20 for predicting no change, though it met the bar in devices and, over all the spectra, for a change of channel", "least_change_taken_as_resolved": "0.45 eV"}, "hole barrier": {"bar": "missed, with an error of 0.23 eV in a change of contact in spectra, against 0.20 for predicting no change, though it met the bar in devices and, over all the spectra, for a change of channel", "least_change_taken_as_resolved": "0.45 eV"}}, "failed": {"a barrier's change between two contacts, against spectra": "an error in a change of 0.23 eV, against a bar of 0.40 and 0.20 for predicting no change, though it beat that against devices"}}, "limits": "This is an ideal, clean and static contact to an undoped sheet, unlike a metal that is evaporated straight onto one. The free sheet's edges are moved rigidly, which leaves out the contact's screening of the gap and the mixing of their states. Barriers read from transistors can be far lower. Only pure Fe, Co and Ni have spin, and no charge density wave is looked for, though a contact's free top layer can relax into one. The sheet can shift one thin slab's work function by up to about 0.3 eV.", "definitions": "The electron barrier is the sheet's conduction edge less the Fermi level, and the hole barrier the Fermi level less its valence edge. The spacing is between the two facing planes of atoms. The work of separation parts the two without letting either relax.", "free_sheet": {"structure": "1T", "lattice_A": [3.754, 3.754], "ionisation_energy_eV": 5.908, "electron_affinity_eV": 4.772}, "values": {"electron_barrier_eV": 0.234, "hole_barrier_eV": 0.903, "work_function_of_slab_underside_eV": 4.618, "vacuum_level_change_on_adding_sheet_eV": 0.383, "rigid_work_of_separation_J_per_m2": 0.252, "spacing_between_outer_planes_A": 3.421}, "cells": [{"contact_thickness": "2 layers", "contact_strains": [0.0393, -0.0423], "area_A2": 219.74, "weight": 1, "values": {"electron_barrier_eV": 0.234, "hole_barrier_eV": 0.903, "work_function_of_slab_underside_eV": 4.618, "vacuum_level_change_on_adding_sheet_eV": 0.383, "rigid_work_of_separation_J_per_m2": 0.252, "spacing_between_outer_planes_A": 3.421}, "largest_force_eV_per_A": 0.03, "structure_from_learned_potential": {"cell_A": [[-11.263, -6.503, 0.0], [5.632, -16.257, 0.0], [0.0, 0.0, 31.915]], "symbols": ["Hf", "Se", "Se", "Hf", "Se", "Se", "Hf", "Se", "Se", "Hf", "Se", "Se", "Hf", "Se", "Se", "Hf", "Se", "Se", "Hf", "Se", "Se", "Hf", "Se", "Se", "Hf", "Se", "Se", "Hf", "Se", "Se", "Hf", "Se", "Se", "Hf", "Se", "Se", "Hf", "Se", "Se", "Hf", "Se", "Se", "Hf", "Se", "Se", "Hf", "Se", "Se", "Hf", "Se", "Se", "Hf", "Se", "Se", "Te", "Te", "Te", "Te", "Te", "Te", "Te", "Te", "Te", "Te", "Te", "Te", "Te", "Te", "Te", "Te", "Te", "Te", "Te", "Te", "Mo", "Mo", "Mo", "Mo", "Mo", "Mo", "Mo", "Mo", "Mo", "Mo", "Mo", "Mo", "Mo", "Mo", "Mo", "Mo", "Mo", "Mo", "Mo", "Mo", "Te", "Te", "Te", "Te", "Te", "Te", "Te", "Te", "Te", "Te", "Te", "Te", "Te", "Te", "Te", "Te", "Te", "Te", "Te", "Te", "Te", "Te", "Te", "Te", "Te", "Te", "Te", "Te", "Te", "Te", "Te", "Te", "Te", "Te", "Te", "Te", "Te", "Te", "Te", "Te", "Mo", "Mo", "Mo", "Mo", "Mo", "Mo", "Mo", "Mo", "Mo", "Mo", "Mo", "Mo", "Mo", "Mo", "Mo", "Mo", "Mo", "Mo", "Mo", "Mo", "Te", "Te", "Te", "Te", "Te", "Te", "Te", "Te", "Te", "Te", "Te", "Te", "Te", "Te", "Te", "Te", "Te", "Te", "Te", "Te"], "positions_A": [[-8.526, -29.719, 23.359], [-8.539, -27.541, 24.904], [-6.659, -28.622, 21.782], [-10.416, -26.466, 23.351], [-10.421, -24.272, 24.866], [-8.548, -25.393, 21.763], [-12.292, -23.205, 23.299], [-12.28, -21.028, 24.832], [-10.416, -22.131, 21.72], [-14.165, -19.949, 23.289], [-14.151, -17.793, 24.851], [-12.283, -18.861, 21.729], [-6.674, -26.46, 23.347], [-6.687, -24.275, 24.883], [-4.792, -25.359, 21.821], [-8.549, -23.211, 23.303], [-8.547, -21.028, 24.842], [-6.661, -22.116, 21.771], [-10.407, -19.956, 23.277], [-10.396, -17.793, 24.842], [-8.522, -18.853, 21.728], [-12.271, -16.707, 23.31], [-12.274, -14.551, 24.886], [-10.4, -15.592, 21.746], [-2.905, -26.443, 23.374], [-2.916, -24.271, 24.915], [-1.039, -25.368, 21.777], [-4.797, -23.192, 23.357], [-4.8, -21.014, 24.887], [-2.912, -22.134, 21.78], [-6.664, -19.939, 23.31], [-6.658, -17.773, 24.857], [-4.767, -18.871, 21.757], [-8.529, -16.687, 23.299], [-8.525, -14.537, 24.873], [-6.639, -15.59, 21.768], [-10.412, -13.444, 23.34], [-10.422, -11.28, 24.9], [-8.532, -12.333, 21.814], [-1.038, -23.218, 23.354], [-1.035, -21.036, 24.896], [0.851, -22.145, 21.816], [-2.91, -19.966, 23.337], [-2.896, -17.774, 24.864], [-1.028, -18.904, 21.783], [-4.772, -16.704, 23.315], [-4.756, -14.527, 24.862], [-2.906, -15.627, 21.74], [-6.645, -13.441, 23.34], [-6.642, -11.276, 24.897], [-4.788, -12.353, 21.745], [-4.782, -10.201, 23.327], [-4.78, -8.043, 24.893], [-2.895, -9.112, 21.784], [0.254, -0.059, 18.391], [-4.84, -4.887, 18.372], [1.367, -3.315, 18.352], [-3.745, -8.142, 18.378], [2.45, -6.559, 18.348], [-2.616, -11.399, 18.401], [3.563, -9.8, 18.389], [-1.455, -14.653, 18.411], [4.726, -13.054, 18.416], [-0.314, -17.9, 18.394], [-2.878, -20.346, 17.849], [-2.317, -2.477, 17.798], [-7.393, -7.346, 17.819], [-1.205, -5.724, 17.774], [-6.28, -10.602, 17.813], [-0.09, -8.966, 17.798], [-5.154, -13.851, 17.837], [1.047, -12.218, 17.842], [-4.014, -17.096, 17.857], [2.19, -15.479, 17.842], [-5.313, -20.94, 16.451], [-4.759, -3.045, 16.416], [-9.816, -7.943, 16.41], [-3.644, -6.303, 16.407], [-8.696, -11.206, 16.388], [-2.522, -9.557, 16.425], [-7.575, -14.46, 16.415], [-1.386, -12.805, 16.446], [-6.447, -17.698, 16.454], [-0.249, -16.054, 16.441], [4.254, -16.607, 16.25], [-6.459, -5.224, 16.239], [-0.255, -3.607, 16.211], [-5.336, -8.484, 16.227], [0.858, -6.864, 16.199], [-4.208, -11.738, 16.246], [1.98, -10.113, 16.233], [-3.076, -14.984, 16.27], [3.117, -13.357, 16.266], [-1.948, -18.231, 16.265], [-8.888, -5.814, 14.867], [-2.699, -4.187, 14.846], [-7.758, -9.078, 14.842], [-1.583, -7.452, 14.843], [-6.624, -12.344, 14.85], [-0.452, -10.703, 14.866], [-5.497, -15.592, 14.88], [0.687, -13.94, 14.884], [-4.378, -18.826, 14.89], [1.817, -17.183, 14.87], [4.332, -14.744, 14.302], [-0.76, -19.62, 14.286], [-0.184, -1.736, 14.27], [-5.265, -6.623, 14.269], [0.942, -5.003, 14.244], [-4.128, -9.889, 14.276], [2.078, -8.268, 14.259], [-2.994, -13.139, 14.298], [3.211, -11.511, 14.296], [-1.874, -16.376, 14.305], [-4.399, -20.663, 11.12], [-3.835, -2.78, 11.12], [-8.904, -7.657, 11.12], [-2.709, -6.032, 11.12], [-7.778, -10.909, 11.12], [-1.583, -9.283, 11.12], [-6.651, -14.16, 11.12], [-0.456, -12.534, 11.12], [-5.525, -17.412, 11.12], [0.67, -15.786, 11.12], [4.361, -16.591, 10.534], [-6.34, -5.211, 10.534], [-0.145, -3.585, 10.534], [-5.213, -8.462, 10.534], [0.982, -6.836, 10.534], [-4.087, -11.714, 10.534], [2.108, -10.088, 10.534], [-2.96, -14.965, 10.534], [3.234, -13.339, 10.534], [-1.834, -18.217, 10.534], [-10.101, -6.198, 9.152], [-3.906, -4.572, 9.152], [-8.975, -9.449, 9.152], [-2.78, -7.824, 9.152], [-7.848, -12.701, 9.152], [-1.653, -11.075, 9.152], [-6.722, -15.952, 9.152], [-0.527, -14.326, 9.152], [-5.596, -19.204, 9.152], [0.599, -17.578, 9.152], [-2.804, -20.245, 8.965], [-2.24, -2.362, 8.965], [-7.309, -7.239, 8.965], [-1.114, -5.613, 8.965], [-6.183, -10.49, 8.965], [0.012, -8.864, 8.965], [-5.056, -13.742, 8.965], [1.138, -12.116, 8.965], [-3.93, -16.993, 8.965], [2.265, -15.367, 8.965], [4.697, -14.729, 7.566], [-0.372, -19.606, 7.566], [0.191, -1.723, 7.566], [-4.877, -6.6, 7.566], [1.318, -4.975, 7.566], [-3.751, -9.852, 7.566], [2.444, -8.226, 7.566], [-2.625, -13.104, 7.566], [3.57, -11.478, 7.566], [-1.498, -16.355, 7.566], [-8.497, -5.777, 7.0], [-2.302, -4.151, 7.0], [-7.371, -9.028, 7.0], [-1.176, -7.403, 7.0], [-6.244, -12.28, 7.0], [-0.05, -10.654, 7.0], [-5.118, -15.531, 7.0], [1.077, -13.906, 7.0], [-3.992, -18.783, 7.0], [2.203, -17.157, 7.0]]}, "structure_after_dft": {"cell_A": [[-11.263, -6.503, 0.0], [5.632, -16.257, 0.0], [0.0, 0.0, 31.915]], "symbols": ["Hf", "Se", "Se", "Hf", "Se", "Se", "Hf", "Se", "Se", "Hf", "Se", "Se", "Hf", "Se", "Se", "Hf", "Se", "Se", "Hf", "Se", "Se", "Hf", "Se", "Se", "Hf", "Se", "Se", "Hf", "Se", "Se", "Hf", "Se", "Se", "Hf", "Se", "Se", "Hf", "Se", "Se", "Hf", "Se", "Se", "Hf", "Se", "Se", "Hf", "Se", "Se", "Hf", "Se", "Se", "Hf", "Se", "Se", "Te", "Te", "Te", "Te", "Te", "Te", "Te", "Te", "Te", "Te", "Te", "Te", "Te", "Te", "Te", "Te", "Te", "Te", "Te", "Te", "Mo", "Mo", "Mo", "Mo", "Mo", "Mo", "Mo", "Mo", "Mo", "Mo", "Mo", "Mo", "Mo", "Mo", "Mo", "Mo", "Mo", "Mo", "Mo", "Mo", "Te", "Te", "Te", "Te", "Te", "Te", "Te", "Te", "Te", "Te", "Te", "Te", "Te", "Te", "Te", "Te", "Te", "Te", "Te", "Te", "Te", "Te", "Te", "Te", "Te", "Te", "Te", "Te", "Te", "Te", "Te", "Te", "Te", "Te", "Te", "Te", "Te", "Te", "Te", "Te", "Mo", "Mo", "Mo", "Mo", "Mo", "Mo", "Mo", "Mo", "Mo", "Mo", "Mo", "Mo", "Mo", "Mo", "Mo", "Mo", "Mo", "Mo", "Mo", "Mo", "Te", "Te", "Te", "Te", "Te", "Te", "Te", "Te", "Te", "Te", "Te", "Te", "Te", "Te", "Te", "Te", "Te", "Te", "Te", "Te"], "positions_A": [[-8.524, -29.71, 23.327], [-8.537, -27.542, 24.88], [-6.656, -28.619, 21.75], [-10.414, -26.46, 23.318], [-10.422, -24.276, 24.846], [-8.541, -25.389, 21.737], [-12.292, -23.204, 23.27], [-12.284, -21.03, 24.81], [-10.414, -22.135, 21.694], [-14.162, -19.947, 23.251], [-14.149, -17.797, 24.828], [-12.28, -18.86, 21.693], [-6.664, -26.455, 23.32], [-6.684, -24.277, 24.867], [-4.783, -25.356, 21.795], [-8.545, -23.208, 23.281], [-8.551, -21.029, 24.826], [-6.658, -22.118, 21.746], [-10.408, -19.955, 23.248], [-10.401, -17.797, 24.822], [-8.524, -18.857, 21.701], [-12.273, -16.702, 23.28], [-12.274, -14.551, 24.862], [-10.4, -15.597, 21.717], [-2.899, -26.44, 23.351], [-2.906, -24.272, 24.897], [-1.039, -25.366, 21.748], [-4.789, -23.192, 23.335], [-4.798, -21.018, 24.871], [-2.909, -22.129, 21.752], [-6.664, -19.941, 23.287], [-6.661, -17.779, 24.842], [-4.769, -18.869, 21.733], [-8.53, -16.689, 23.275], [-8.528, -14.54, 24.856], [-6.638, -15.59, 21.747], [-10.408, -13.442, 23.308], [-10.42, -11.283, 24.881], [-8.526, -12.332, 21.788], [-1.03, -23.209, 23.324], [-1.031, -21.036, 24.875], [0.854, -22.141, 21.78], [-2.909, -19.96, 23.314], [-2.897, -17.774, 24.85], [-1.032, -18.901, 21.752], [-4.774, -16.7, 23.298], [-4.753, -14.524, 24.846], [-2.912, -15.63, 21.71], [-6.645, -13.438, 23.321], [-6.634, -11.273, 24.878], [-4.792, -12.355, 21.714], [-4.775, -10.195, 23.29], [-4.773, -8.044, 24.869], [-2.891, -9.109, 21.747], [0.238, -0.004, 18.32], [-4.85, -4.838, 18.309], [1.352, -3.265, 18.286], [-3.756, -8.098, 18.318], [2.448, -6.515, 18.281], [-2.625, -11.359, 18.342], [3.562, -9.755, 18.315], [-1.459, -14.607, 18.344], [4.716, -13.002, 18.34], [-0.32, -17.848, 18.325], [-2.939, -20.281, 17.78], [-2.375, -2.402, 17.74], [-7.456, -7.282, 17.758], [-1.265, -5.654, 17.727], [-6.344, -10.543, 17.752], [-0.15, -8.898, 17.745], [-5.214, -13.795, 17.771], [0.985, -12.144, 17.771], [-4.072, -17.035, 17.787], [2.129, -15.401, 17.768], [-5.35, -20.897, 16.381], [-4.792, -2.998, 16.353], [-9.856, -7.903, 16.349], [-3.679, -6.263, 16.352], [-8.733, -11.172, 16.328], [-2.56, -9.526, 16.371], [-7.608, -14.428, 16.345], [-1.425, -12.766, 16.384], [-6.48, -17.66, 16.379], [-0.284, -16.009, 16.372], [4.218, -16.574, 16.188], [-6.491, -5.197, 16.186], [-0.293, -3.584, 16.158], [-5.374, -8.459, 16.18], [0.82, -6.843, 16.15], [-4.244, -11.723, 16.196], [1.945, -10.086, 16.173], [-3.107, -14.964, 16.211], [3.082, -13.324, 16.198], [-1.978, -18.203, 16.204], [-8.896, -5.809, 14.815], [-2.711, -4.185, 14.795], [-7.771, -9.073, 14.796], [-1.6, -7.452, 14.799], [-6.637, -12.339, 14.799], [-0.469, -10.7, 14.813], [-5.505, -15.587, 14.819], [0.676, -13.934, 14.823], [-4.382, -18.821, 14.828], [1.809, -17.178, 14.809], [4.276, -14.725, 14.236], [-0.811, -19.607, 14.229], [-0.241, -1.723, 14.214], [-5.321, -6.612, 14.22], [0.88, -4.992, 14.192], [-4.191, -9.877, 14.23], [2.013, -8.251, 14.2], [-3.056, -13.125, 14.241], [3.15, -11.49, 14.228], [-1.93, -16.361, 14.241], [-4.399, -20.663, 11.202], [-3.835, -2.78, 11.202], [-8.904, -7.657, 11.202], [-2.709, -6.032, 11.202], [-7.778, -10.909, 11.202], [-1.583, -9.283, 11.202], [-6.651, -14.16, 11.202], [-0.456, -12.534, 11.202], [-5.525, -17.412, 11.202], [0.67, -15.786, 11.202], [4.361, -16.591, 10.606], [-6.34, -5.211, 10.606], [-0.145, -3.585, 10.606], [-5.213, -8.462, 10.606], [0.982, -6.836, 10.606], [-4.087, -11.714, 10.606], [2.108, -10.088, 10.606], [-2.96, -14.965, 10.606], [3.234, -13.339, 10.606], [-1.834, -18.217, 10.606], [-10.101, -6.198, 9.238], [-3.906, -4.572, 9.238], [-8.975, -9.449, 9.238], [-2.78, -7.824, 9.238], [-7.848, -12.701, 9.238], [-1.653, -11.075, 9.238], [-6.722, -15.952, 9.238], [-0.527, -14.326, 9.238], [-5.596, -19.204, 9.238], [0.599, -17.578, 9.238], [-2.804, -20.245, 9.047], [-2.24, -2.362, 9.047], [-7.309, -7.239, 9.047], [-1.114, -5.613, 9.047], [-6.183, -10.49, 9.047], [0.012, -8.864, 9.047], [-5.056, -13.742, 9.047], [1.138, -12.116, 9.047], [-3.93, -16.993, 9.047], [2.265, -15.367, 9.047], [4.697, -14.729, 7.665], [-0.372, -19.606, 7.665], [0.191, -1.723, 7.665], [-4.877, -6.6, 7.665], [1.318, -4.975, 7.665], [-3.751, -9.852, 7.665], [2.444, -8.226, 7.665], [-2.625, -13.104, 7.665], [3.57, -11.478, 7.665], [-1.498, -16.355, 7.665], [-8.497, -5.777, 7.087], [-2.302, -4.151, 7.087], [-7.371, -9.028, 7.087], [-1.176, -7.403, 7.087], [-6.244, -12.28, 7.087], [-0.05, -10.654, 7.087], [-5.118, -15.531, 7.087], [1.077, -13.906, 7.087], [-3.992, -18.783, 7.087], [2.203, -17.157, 7.087]]}}], "notes_on_the_results": {"notes": ["in the slab's own method the sheet's conduction edge lies at +0.06 eV from the Fermi level, so with 0.1 eV of smearing electrons enter that band and hold the Fermi level there; the electron barrier uses HSE06's edge with its spin–orbit shift, which lies at +0.17 eV from that one"]}, "run_times": ["starting structure from the learned potential PET-MAD (174 atoms): 81 s on 16 vCPUs (AMD EPYC).", "r²SCAN+rVV10 relaxation in our DFT code (174 atoms): 3,063 s on 60 vCPUs (AMD EPYC).", "r²SCAN+rVV10 single point in our DFT code (174 atoms): 246 s on 60 vCPUs (AMD EPYC).", "r²SCAN+rVV10 single points on the whole and its two parts in our DFT code (174 atoms): 350 s on 60 vCPUs (AMD EPYC)."]}